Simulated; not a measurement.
{"formula": "Sc3Ni2CuAl3", "space_group": "P-62m", "property": "optical response and colour of a metal", "method": {"name": "r²SCAN", "program": "dft", "known_error": "In our tests on 21 metals, its reflectance near 633 nm missed the measured one by 4 percentage points in the median, but by 19 to 28 in copper, TiN and AuAl₂, and in an earlier test by 38 in VN."}, "notes": ["The spectrum is that of independent particles, without local fields or spin–orbit coupling. The free electrons' damping isn't calculated, but taken as 0.1 eV. The transitions between bands are smeared by 0.1 eV, and their lifetimes, which would smooth peaks and dips, are left out.", "A reflectance is a flat surface's at normal incidence, and the colour is that of its mirror reflection in daylight. They and ε are means over polarisations. The film is free-standing and has that mean ε, and the sunlight is AM1.5G. The sphere is far smaller than the wavelength, and a value for a range is a mean over photon energy. The dip is the lowest clear local minimum from 390 to 750 nm, and its place is only rough.", "The lowest plasmon is taken as the first energy at which ε₁ rises through zero with an ε₂ under 2, or under 5 if that zero is sharp. The strongest peak of energy loss can lie far higher. Over 8 eV ε₁ often grazes zero, so the plasmon can be many eV wide, and another zero could have counted. Its energy hasn't been tested against measurement."], "structure": {"cell": {"a": 6.987, "c": 3.393}, "sites": [["Sc", "3f", 0.4111, 0, 0], ["Ni", "2d", "1/3", "2/3", 0.5], ["Cu", "1a", 0, 0, 0], ["Al", "3g", 0.7421, 0, 0.5]], "relaxed_in": "r²SCAN", "starting_structure": "a calculated one from the Open Quantum Materials Database"}, "values": {"unscreened_plasma_energy_of_free_electrons_eV": 4.24, "least_unscreened_plasma_energy_over_polarisations_eV": 3.24, "polarisation_of_plasmon_and_onset": "along c", "lowest_plasmon_eV": 14.46, "interband_onset_eV": null, "reflectance_percent": {"450 nm": 55, "550 nm": 58, "633 nm": 56, "650 nm": 55}, "permittivity_at_633_nm": {"ε1": 1.4, "ε2": 25}, "dip_in_reflectance": {"wavelength_nm": 670, "reflectance_percent": 53}, "interband_ε2": {"0.5 eV": 23, "0.75 eV": 19, "1 eV": 40, "1.25 eV": 37, "1.5 eV": 26, "2 eV": 25, "3 eV": 14, "5 eV": 8.2}, "colour_CIELAB": {"L*": 81, "a*": -1, "b*": 2, "C*": 2}, "sunlight_absorbed_by_an_opaque_piece_percent": 40, "daylight_through_a_10_nm_film_percent": 20, "width_of_hyperbolic_range_eV": 0.0, "absorption_of_a_small_sphere_in_water_um2_per_um3": {"400 to 700 nm": 15, "700 to 1350 nm": 4.9}, "mean_interband_ε2_from_800_to_2500_nm": 30}, "ground_state": {"method": "r²SCAN", "program": "dft", "energy_above_hull_meV_per_atom": 20, "magnetic_order": "none"}, "notes_on_the_results": {"notes": ["The DFT code found the electrons' ground state again for the spectrum, with its own PAW datasets, at the structure that an earlier build had relaxed. The spectrum's ε₁ includes, at each photon energy, the part from the empty bands above those that are summed, and from the atoms' cores where their datasets allow that.", "The free electrons' plasma energy is 4.24 eV (3.2 across c and 5.7 along c). The plasmon is given for light polarised along c, where the crystal conducts best. That polarisation's ε₁ first rises through zero at 1.83 eV, but with an ε₂ of 17 that is too damped to count as a plasmon. The lowest zero that is sharp, or has little loss, is the plasmon at 14.46 eV.", "Up to 8 eV, the mean ε₂ of the transitions between bands has a local peak of 42 at 1.1 eV. For light polarised along c, the ε₂ of the transitions between bands is already over 1 at 0.3 eV, the lowest energy that is looked at, so no onset is given. A clear window, in which it stays under 1 just above the plasmon, is looked for only where the plasmon lies under 5 eV.", "At 633 nm, depending on the polarisation, it reflects 58% across c and 53% along c, a contrast of 5 points.", "The absorption of a small sphere of it in water has no strong, clear peak between 0.5 and 5 eV, but rises to 64 μm² per μm³ by 5 eV. The sphere's plasmon needs ε₁ near −3.5 and a small ε₂.", "From 0.50 eV to 1.30 eV, ε₁ is negative for one polarisation and positive for another, and that is the widest of several such stretches. But to count as hyperbolic it has to be larger in size than ε₂ in both, and no such range is 0.05 eV wide. Within that stretch it comes nearest at 0.84 eV, where ε is 25 + 32i across c and −16 + 15i along c."]}, "run_times": {"this_property": ["r²SCAN single point with independent-particle optics (9 atoms, 637 k-points, 71 empty bands, k·p interpolation between the k-points): 21 s on 16 vCPUs (Intel Xeon)."]}}